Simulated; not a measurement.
{"formula": "Ba3Np2VO9", "space_group": "Cc", "property": "electric field gradients and quadrupole couplings", "method": {"name": "r²SCAN+U (U = 1 eV on Np and 1 eV on V)", "program": "dft", "known_error": "In our tests on 74 crystals, none a known magnet or with a U, 83 quadrupole couplings lay typically 10% from the measured ones, but small ones can be far off, and in four salts with nearly degenerate d orbitals Fe's Mössbauer splittings were mostly 1.6 to 3 times too large."}, "notes": ["The gradients are for atoms at rest. Vzz is the tensor's principal value of largest size. A coupling is the size of eQVzz/h, for the isotope's tabulated quadrupole moment Q (Stone, IAEA, INDC(NDS)-0833, 2021). A site's number counts its element's sites in the structure's order.", "Spin–orbit coupling is left out, which can move the gradients at and beside Np. In our tests it moved some heavy elements' by next to nothing, and Bi's in Bi₂Se₃ by over half.", "The gradients are those of the magnetic state, whose order, uneven filling of the orbitals or slight distortion can give a site a gradient or an asymmetry that the structure's symmetry forbids. Where it makes a site's atoms differ, the largest is given. An NQR line leaves out the hyperfine field of that order, which would split it.", "The remaining notes are on the crystal's structure and ground state.", "The ground state's moments on neptunium are the spins alone, without the orbital moments that spin–orbit coupling brings. The real moments on neptunium, and their order, may be quite different, or they may vanish.", "In our tests on oxides, the gap in r²SCAN with a U missed measured ones by 0.5 eV on average, and was about as often too wide as too narrow.", "r²SCAN+U can choose the wrong magnetic order, or give one to a crystal that really has none.", "With a U, an order of the d orbitals can distort a crystal far more than it really does."], "caution": "Some of these results are doubtful; see the notes after them.", "values": {"sites": {"Ba1": {"Vzz_1e21_V_per_m2": -3.56, "asymmetry": 0.91, "isotope": "137Ba", "quadrupole_coupling_size_MHz": 20.3, "highest_NQR_line_MHz": 11.5}, "Ba2": {"Vzz_1e21_V_per_m2": -4.1, "asymmetry": 0.74, "isotope": "137Ba", "quadrupole_coupling_size_MHz": 23.4, "highest_NQR_line_MHz": 12.7}, "Ba3": {"Vzz_1e21_V_per_m2": -5.44, "asymmetry": 0.37, "isotope": "137Ba", "quadrupole_coupling_size_MHz": 31.0, "highest_NQR_line_MHz": 15.9}, "Np1": {"Vzz_1e21_V_per_m2": null}, "Np2": {"Vzz_1e21_V_per_m2": null}, "V": {"Vzz_1e21_V_per_m2": -7.13, "asymmetry": 0.23, "Vzz_axis": "towards a neighbouring O", "isotope": "51V", "quadrupole_coupling_size_MHz": 8.97, "highest_NQR_line_MHz": 1.91}, "O1": {"Vzz_1e21_V_per_m2": 0.9, "asymmetry": 0.81, "isotope": "17O", "quadrupole_coupling_size_MHz": 0.555, "highest_NQR_line_MHz": 0.152}, "O2": {"Vzz_1e21_V_per_m2": -0.89, "asymmetry": 0.75, "isotope": "17O", "quadrupole_coupling_size_MHz": 0.549, "highest_NQR_line_MHz": 0.151}, "O3": {"Vzz_1e21_V_per_m2": 1.51, "asymmetry": 0.5, "isotope": "17O", "quadrupole_coupling_size_MHz": 0.935, "highest_NQR_line_MHz": 0.268}, "O4": {"Vzz_1e21_V_per_m2": 1.42, "asymmetry": 0.91, "isotope": "17O", "quadrupole_coupling_size_MHz": 0.879, "highest_NQR_line_MHz": 0.236}, "O5": {"Vzz_1e21_V_per_m2": 1.4, "asymmetry": 0.77, "isotope": "17O", "quadrupole_coupling_size_MHz": 0.868, "highest_NQR_line_MHz": 0.239}, "O6": {"Vzz_1e21_V_per_m2": 0.98, "asymmetry": 0.25, "isotope": "17O", "quadrupole_coupling_size_MHz": 0.609, "highest_NQR_line_MHz": 0.181}, "O7": {"Vzz_1e21_V_per_m2": 1.7, "asymmetry": 0.4, "isotope": "17O", "quadrupole_coupling_size_MHz": 1.05, "highest_NQR_line_MHz": 0.307}, "O8": {"Vzz_1e21_V_per_m2": 1.64, "asymmetry": 0.58, "isotope": "17O", "quadrupole_coupling_size_MHz": 1.02, "highest_NQR_line_MHz": 0.288}, "O9": {"Vzz_1e21_V_per_m2": 1.14, "asymmetry": 0.15, "isotope": "17O", "quadrupole_coupling_size_MHz": 0.706, "highest_NQR_line_MHz": 0.211}}}, "structure": {"cell": {"a": 10.485, "b": 5.963, "c": 14.813, "beta": 90.76}, "sites": [["Ba", "4a", 0, 0.0007, 0], ["Ba", "4a", 0.1656, 0.4976, 0.6565], ["Ba", "4a", 0.3338, 0.0014, 0.3286], ["Np", "4a", 0.1674, 0.4994, 0.9182], ["Np", "4a", 0.4993, 0.4978, 0.7385], ["V", "4a", 0.3325, 0.0011, 0.0771], ["O", "4a", 0.0732, 0.2857, 0.3116], ["O", "4a", 0.0966, 0.2043, 0.8385], ["O", "4a", 0.1636, 0.0002, 0.1593], ["O", "4a", 0.2467, 0.2068, 0.491], ["O", "4a", 0.266, 0.2672, 0.0116], ["O", "4a", 0.3383, 0.4973, 0.8256], ["O", "4a", 0.4018, 0.2649, 0.6493], ["O", "4a", 0.4206, 0.2174, 0.1694], ["O", "4a", 0.4956, 0.0023, 0.9987]], "relaxed_in": "r²SCAN+U (U = 1 eV on Np and 1 eV on V)", "starting_structure": "a calculated one from the Alexandria database"}, "ground_state": {"method": "r²SCAN+U", "program": "dft", "energy_above_hull_meV_per_atom": 65, "magnetic_order": "ferrimagnetic"}, "notes_on_the_results": {"notes": ["In 10²¹ V/m², Vzz comes out as −5.59 (asymmetry 0.21) at Np1 and +9.83 (asymmetry 0.05) at Np2. That isn't given as a value, since the f shell may be partly filled, and this calculation can't be relied on for which of its orbitals are filled.", "By Löwdin's projections, V's d orbitals hold 3.24 electrons, and dxy + dx²−y² − (dxz + dyz)/2 − dz² is −0.67, with z along the axis of Vzz. These counts move charge from anions to cations, so they compare only between sites with like neighbours, and to about 0.03 electron. A positive imbalance makes Vzz more positive, but uneven p orbitals, which aren't counted, often outweigh it.", "Where the asymmetry is near 1, Vzz's sign and axis say little.", "The remaining notes are on the crystal's structure and ground state.", "The crystal's relaxation began in space group P-3m1 with 15 atoms in the primitive cell, and didn't keep that symmetry.", "The lowest calculated mixture of competing phases rests on the fitted energy of V, with which that metal's compounds are usually off by 0.1 eV for each of its atoms, and seldom by over 0.3. Alloys and other metal-rich compounds of V are left out in r²SCAN+U, and one of them might lower the mixture.", "The electrons with a U may settle in several states, and this is the lowest that a search found in this cell."]}, "run_times": {"this_property": ["r²SCAN+U single point with electric field gradients (30 atoms, 96 k-points, spin-polarised): 3.2 min on 16 vCPUs (Intel Xeon).", "r²SCAN+U single point (30 atoms, 96 k-points, spin-polarised): 4.3 min on 16 vCPUs (AMD EPYC).", "Together these used 2.0 vCPU-hours."]}}